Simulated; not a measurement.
{"formula": "K3Ag3CdBr8", "space_group": "R-3m", "property": "refractive index and optical absorption", "method": {"name": "r²SCAN+rVV10 by independent particles, moved to HSE06's gap, without excitons, local fields, phonons or spin–orbit coupling", "program": "dft", "known_error": "In our tests on 54 crystals with direct gaps over 1.2 eV, it missed the refractive index measured below the gap by 3% on average, while Abbe numbers were about a quarter too high, and absorption near the edge was often only half the measured."}, "notes": ["The onsets share the error of HSE06's gap. In our tests on 80 compounds of Cu or Ag, HSE06 missed the measured gap by 0.35 eV on average, and was usually too narrow.", "The remaining notes are on the crystal's structure and ground state.", "r²SCAN+rVV10 puts Cu's and Ag's filled d levels too high, so such a compound's gap is typically 1 to 2 eV too narrow, and can close."], "caution": "Some of these results are doubtful; see the notes after them.", "values": {"refractive_index_at_long_wavelengths": 1.85, "electronic_permittivity": 3.42, "refractive_index_at_589_nm": 1.89, "refractive_index_at_589_nm_by_polarisation": {"across c": 1.9, "along c": 1.87}, "birefringence_at_long_wavelengths": 0.027, "birefringence_at_589_nm": 0.031, "abbe_number": 29, "onset_of_direct_absorption_at_1_per_μm_eV": 4.78, "onset_above_band_gap_eV": 1.24, "onset_of_direct_absorption_at_10_per_μm_eV": 5.35, "direct_absorption_at_589_nm_per_μm": 0, "efficiency_of_an_ideal_solar_cell_0.5_μm_thick_by_direct_absorption_percent": 0.1}, "structure": {"cell": {"a": 8.391, "c": 22.052}, "sites": [["K", "9d", 0.5, 0, 0.5], ["Ag", "9e", 0.5, 0, 0], ["Cd", "3a", 0, 0, 0], ["Br", "6c", 0, 0, 0.2622], ["Br", "18h", 0.162, 0.838, 0.0695]], "relaxed_in": "r²SCAN+rVV10", "starting_structure": "a calculated one from the Alexandria database"}, "ground_state": {"method": "r²SCAN+rVV10", "program": "dft", "energy_above_hull_meV_per_atom": 38, "magnetic_order": "none"}, "notes_on_the_results": {"notes": ["Every transition is moved up by 0.87 eV, which makes the least direct gap 3.65 eV, as in HSE06. The band gap in HSE06 is 3.55 eV, and without phonons nothing is absorbed between the two.", "The transition across r²SCAN+rVV10's least direct gap, at Γ, is forbidden or nearly so: its Kane energy 2|p|²/m is under 0.01 eV. The first transition at that point whose mean Kane energy is 1 eV or more lies 1.16 eV higher.", "Direct absorption that is under 1 per μm, but can still matter in a thick piece, begins at the least direct gap of 3.65 eV.", "The polarisations' onsets lie close together: their spread, from where one reaches 1 per μm to where all do, is 0.05 eV.", "Up to 11 eV, the mean ε₂, smoothed by 0.1 eV, has peaks of 4.9 at 7.8 eV, 4.4 at 8.8 eV and 5.0 at 9.7 eV.", "Spin–orbit coupling, which is left out, narrows the band gap by 0.06 eV, and may move the onsets by as much.", "The remaining notes are on the crystal's structure and ground state.", "The crystal's relaxation began in space group C2/m with 15 atoms in the primitive cell, and ended within 0.03 Å of the higher symmetry of space group R-3m."]}, "run_times": {"this_property": ["HSE06 single point with band energies (15 atoms, 3×3×3 k-mesh, bands at 5 k-points): 45 s on 16 vCPUs (Intel Xeon).", "r²SCAN+rVV10 single point with independent-particle optics, 2 runs (15 atoms, 48 k-points): 99 s (1 k-point for the optics, 34 empty bands) and 45 min (79 empty bands, k·p interpolation between the k-points) on 4 vCPUs (Intel Xeon).", "Together these used 3.3 vCPU-hours."]}}